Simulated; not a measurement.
{"formula": "Y2Ti2O7", "space_group": "P2_1", "property": "relaxed structure and formation energy", "method": {"name": "r²SCAN", "program": "dft", "known_error": "On oxides and halides in our tests, it missed measured formation enthalpies by 0.07 eV per atom and volumes by 1% on average. Its competing phases and elements may have used any of our builds. Put on one zero, their energies agreed within 0.13 meV per atom in nine of ten, but about one magnetic run in fifty ended in another state."}, "notes": ["A learned potential took the relaxation's first steps, and DFT finished it. No distortion of lower symmetry was looked for, except any that an order of spins or orbitals brings, so the crystal may be unstable against one.", "The hull is built from a list of measured and predicted phases of these elements, in the same method. Most of those were relaxed by a learned potential and then loosely by DFT, which in a few left the potential's cell as it was.", "In our tests the cohesive energies of 22 transition metals missed by 0.4 eV per atom on average, and a compound carries its elements' errors in proportion.", "A label such as Y1 counts that element's sites, in the structure's order.", "The formation energy is relative to hcp Y (ferromagnetic in r²SCAN, unlike the real metal; the moments lower that metal by about 40 meV per Y atom), ω-Ti (lower in r²SCAN than its usual form) and O₂ molecules.", "In a wide-gap oxide of Ti, V, Nb, Ta, Mo or W, the gap in r²SCAN is typically 0 to 15% below the measured edge of absorption, by our tests."], "values": {"formation_energy_eV_per_atom": -3.655, "energy_above_hull_meV_per_atom": 0, "cohesive_energy_eV_per_atom": 7.06, "band_gap_eV": 3.54, "gap_is_direct": true, "least_direct_gap_eV": 3.54, "density_g_per_cm3": 4.98, "volume_Å3_per_atom": 11.69, "magnetic_order": "none", "dimensions_of_bonding": 3, "is_polar": true, "nearest_neighbours_Å": {"Ti–O": 1.77, "Y–O": 2.21}, "neighbours": {"Y1": "7 O at 2.21 to 2.39 Å", "Y2 and Y4": "8 O at 2.25 to 2.67 Å [more O from 3.11 Å]", "Y3": "8 O at 2.23 to 2.45 Å [2 more O at 3.20 to 3.26 Å]", "Ti1 and Ti4": "6 O (5 at 1.81 to 2.01 and 1 at 2.30 to 2.37 Å) [TiO₆ octahedron, uneven bonds, angles 78 to 106°]", "Ti2 and Ti3": "6 O at 1.77 to 2.25 Å [TiO₆ octahedron, uneven bonds, angles 79 to 103°]", "O1, O8, O9 and O12": "2 Ti at 1.92 to 2.08 Å and 2 Y at 2.23 to 2.44 Å", "O2 and O13": "2 Ti (1 at 1.96 and 1 at 2.30 to 2.37 Å) and 3 Y at 2.30 to 2.67 Å", "O3, O5 and O11": "1 Ti at 1.86 to 1.90 Å and 3 Y at 2.31 to 2.45 Å", "O4 and O14": "2 Ti (1 at 1.81 and 1 at 2.18 to 2.25 Å) and 2 Y at 2.44 to 2.60 Å", "O6 and O7": "2 Ti at 1.90 to 1.92 Å (142 to 154° apart) and 1 Y at 2.30 to 2.31 Å", "O10": "1 Ti at 1.77 Å and 2 Y at 2.21 and 2.32 Å"}, "shortest_distances_of_other_pairs_Å": {"Y–Ti": 3.14, "Ti–Ti": 3.61, "Y–Y": 3.65}, "lowest_mixture_of_other_formulas": [{"formula": "Y2Ti4O11", "space_group": "C2/c", "share_of_atoms": 0.515, "formation_energy_eV_per_atom": -3.535, "structure_is_by_analogy": true}, {"formula": "Y2TiO5", "space_group": "Pnma", "share_of_atoms": 0.485, "formation_energy_eV_per_atom": -3.742, "structure_is_from": "the Materials Project"}], "energy_above_that_mixture_meV_per_atom": -19}, "measured": ["Measured on Y2Ti2O7 (pyrochlore, Fd-3m): density 5.03 g/cm³ (directly measured density).", "Measured on Y2Ti2O7 (Fd-3m): formation enthalpy -3874 kJ/mol, or -3.65 eV/atom (298 K).", "Measured on Y2Ti2O7 (Fd-3m): formation enthalpy -3874 kJ/mol (298 K).", "Measured on Y2Ti2O7 (Fd-3m): formation enthalpy -3870 kJ/mol (powder, 298.15 K, oxide melt solution calorimetry).", "Measured on Y2Ti2O7 (Fd-3m): volume 11.70 Å³/atom (293 K, diffraction)."], "structure": {"cell": {"a": 7.47, "b": 5.316, "c": 13.088, "beta": 98.33}, "sites": [["Y", "2a", 0.1422, 0, 0.0639], ["Y", "2a", 0.234, 0.4111, 0.4242], ["Y", "2a", 0.2849, 0.8878, 0.6322], ["Y", "2a", 0.3542, 0.4229, 0.8859], ["Ti", "2a", 0.0305, 0.4087, 0.6228], ["Ti", "2a", 0.0709, 0.9265, 0.8209], ["Ti", "2a", 0.4102, 0.4366, 0.1727], ["Ti", "2a", 0.4693, 0.9081, 0.3733], ["O", "2a", 0.0095, 0.075, 0.6793], ["O", "2a", 0.0579, 0.6796, 0.5252], ["O", "2a", 0.0737, 0.2043, 0.9072], ["O", "2a", 0.1276, 0.5949, 0.7327], ["O", "2a", 0.139, 0.7096, 0.931], ["O", "2a", 0.1722, 0.3157, 0.1852], ["O", "2a", 0.2214, 0.9871, 0.3841], ["O", "2a", 0.2727, 0.2949, 0.5914], ["O", "2a", 0.3265, 0.0185, 0.8047], ["O", "2a", 0.366, 0.737, 0.1171], ["O", "2a", 0.4129, 0.2314, 0.0537], ["O", "2a", 0.4224, 0.5728, 0.3222], ["O", "2a", 0.4557, 0.6767, 0.5271], ["O", "2a", 0.487, 0.5959, 0.7357]], "relaxed_in": "r²SCAN", "before_relaxation": {"source": "a guess, made by putting other elements into another crystal's structure, and relaxing or resizing it with learned potentials", "space_group": "P2_1", "cell": {"a": 7.476, "b": 5.315, "c": 13.115, "beta": 98.31}, "sites": [["Y", "2a", 0.1427, 0, 0.0638], ["Y", "2a", 0.2341, 0.4085, 0.424], ["Y", "2a", 0.2847, 0.8833, 0.6322], ["Y", "2a", 0.3537, 0.425, 0.8845], ["Ti", "2a", 0.0305, 0.4047, 0.6225], ["Ti", "2a", 0.0697, 0.9261, 0.8209], ["Ti", "2a", 0.4109, 0.4366, 0.1727], ["Ti", "2a", 0.4697, 0.9039, 0.3741], ["O", "2a", 0.0091, 0.071, 0.6793], ["O", "2a", 0.0583, 0.6749, 0.5252], ["O", "2a", 0.0728, 0.2041, 0.9066], ["O", "2a", 0.1275, 0.5891, 0.733], ["O", "2a", 0.1389, 0.709, 0.9309], ["O", "2a", 0.1727, 0.3141, 0.185], ["O", "2a", 0.2216, 0.9832, 0.384], ["O", "2a", 0.2722, 0.2894, 0.5906], ["O", "2a", 0.3261, 0.0169, 0.8046], ["O", "2a", 0.3663, 0.7372, 0.1177], ["O", "2a", 0.4135, 0.2312, 0.054], ["O", "2a", 0.4228, 0.5693, 0.3221], ["O", "2a", 0.4548, 0.6725, 0.5265], ["O", "2a", 0.4861, 0.5913, 0.7351]]}}, "notes_on_the_results": {"notes": ["Through its 7 to 8 O, each Y shares faces with 0 to 2 Ti, edges with 3 to 5 Y and 3 to 4 Ti, and corners with 1 to 5 Y and 2 to 3 Ti. Through their 6 O, Ti1 and Ti4 each share a face with 1 Y, edges with 4 Y, and corners with 2 Y and 6 Ti (Ti–O–Ti 129 to 154°). Through its 6 O, Ti2 shares a face with 1 Y, edges with 4 Y, and corners with 2 Y and 4 Ti (Ti–O–Ti 134 to 150°). Through its 6 O, Ti3 shares a face with 1 Y, edges with 3 Y, and corners with 3 Y and 4 Ti (Ti–O–Ti 129 to 150°).", "Another structure of this formula, a measured one (COD 4030878) in space group Fd-3m, lies 9 meV per atom above the crystal.", "The relaxed crystal is itself among the listed phases, one built by analogy with a form of Nd₂Ti₂O₇.", "No moments survive from a start with parallel spins.", "The band gap is direct, at Γ."]}, "run_times": {"relaxation_and_ground_state": ["The learned potential PET-MAD, first guess at the structure, which DFT may not use (44 atoms): 19 s on 4 vCPUs (AMD EPYC).", "r²SCAN single point, 2 runs (44 atoms): 21 s (18 k-points, spin-polarised) and 30 s (80 k-points) on 16 vCPUs (AMD EPYC).", "r²SCAN relaxation (44 atoms, 18 k-points, 8 steps): 22 s on 16 vCPUs (AMD EPYC).", "r²SCAN single point with band energies, 2 runs (44 atoms, 18 k-points): 12 s (bands at 5 k-points) and 32 s (bands at 55 k-points) on 16 vCPUs (AMD EPYC).", "Together these used 32 vCPU-minutes."]}}